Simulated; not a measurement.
{"formula": "RbBi(SCN)4", "space_group": "P2_12_12", "property": "dielectric response", "method": {"name": "r²SCAN perturbation theory, at 0 K", "program": "dft", "known_error": "In our tests of r²SCAN on salts of Pb or Bi, without spin–orbit coupling, the static permittivity was typically 17% from the measured one and up to 68% (12 crystals), and no electronic permittivity under 10 was compared with a measurement."}, "notes": ["The indices and the reflectance, at normal incidence, hold well below the gap and above the vibrations, and the polarisability is by Clausius and Mossotti's relation. A single permittivity is a mean over directions, and the single index and the reflectance follow from the mean electronic permittivity. The principal indices are listed lowest first, and the birefringence is their spread.", "Tensors have x along a and y in the plane of a and b, and a Born tensor is that of the atom at its site's listed position, with a row for each direction of the field. An element's sites are numbered in the structure's order.", "The listed frequencies are harmonic, at Γ and transverse, with each degenerate set given once. Stability away from Γ wasn't calculated.", "The static permittivity is for a cell that keeps its shape, so it leaves out any part from a piezoelectric strain.", "The remaining notes are on the crystal's structure and ground state.", "Without spin–orbit coupling, the gap in r²SCAN of a compound of Pb, Bi or Po can be far wider than the real one, as it is in PbTe and Bi₂Te₃.", "With spin–orbit coupling a gap in r²SCAN is usually too narrow, so it needn't be nearer the real one than the gap without."], "caution": "The crystal's structure or ground state is in some doubt; see the notes after the results.", "values": {"static_permittivity": 13.2, "electronic_permittivity": 3.97, "ionic_permittivity": 9.28, "refractive_index": 1.99, "principal_refractive_indices": [1.785, 2.044, 2.132], "birefringence": 0.346, "reflectance_below_the_gap": 0.11, "electronic_polarisability_Å3_per_formula_unit": 34.4, "static_permittivity_tensor": [[14.3, 0, 0], [0, 12.9, 0], [0, 0, 12.6]], "electronic_permittivity_tensor": [[3.19, 0, 0], [0, 4.54, 0], [0, 0, 4.18]], "born_charges_e": [{"site": "Rb", "mean": 1.36, "tensor": [[1.44, -0.05, 0], [-0.09, 1.45, 0], [0, 0, 1.17]]}, {"site": "Bi", "mean": 5.47, "tensor": [[4.42, 0.53, 0], [0.18, 5.75, 0], [0, 0, 6.24]]}, {"site": "C1", "mean": 1.2, "tensor": [[0.69, 0.41, -1.02], [0.86, 0.26, -0.92], [-2.46, -1.25, 2.67]]}, {"site": "C2", "mean": 1.18, "tensor": [[-0.55, 0.87, 0.09], [-0.94, 4.16, 0.37], [0.09, -0.16, -0.06]]}, {"site": "N1", "mean": -1.93, "tensor": [[-1.2, -0.08, 0.38], [-0.12, -1.16, 1.21], [0.89, 1.36, -3.43]]}, {"site": "N2", "mean": -1.87, "tensor": [[-0.88, -1.09, -0.23], [-0.48, -4.1, -0.59], [-0.16, 0.04, -0.64]]}, {"site": "S1", "mean": -0.93, "tensor": [[-0.42, -0.15, -0.32], [-0.33, -0.49, -0.26], [-1.0, -0.2, -1.87]]}, {"site": "S2", "mean": -1.07, "tensor": [[-0.57, -0.73, 0.19], [-0.26, -2.27, 0.05], [0.3, 0.2, -0.37]]}], "infrared_active_frequencies_cm-1": [35, 42, 48, 50, 60, 61, 62, 68, 68, 73, 76, 77, 80, 89, 94, 102, 107, 110, 115, 120, 122, 127, 127, 128, 138, 142, 153, 163, 174, 182, 195, 197, 207, 259, 267, 282, 308, 478, 480, 483, 490, 492, 499, 505, 505, 516, 535, 537, 538, 820, 821, 822, 851, 852, 853, 2008, 2015, 2016, 2048, 2051, 2105], "permittivity_that_each_adds": [0.08, 0.03, 0.0, 0.0, 2.05, 0.4, 0.99, 0.06, 0.01, 0.07, 1.17, 0.05, 0.76, 0.45, 0.15, 1.0, 0.06, 0.0, 0.04, 0.16, 0.04, 0.1, 0.24, 0.03, 0.0, 0.08, 0.0, 0.12, 0.3, 0.12, 0.08, 0.07, 0.11, 0.0, 0.12, 0.01, 0.16, 0.0, 0.0, 0.01, 0.0, 0.0, 0.0, 0.0, 0.0, 0.0, 0.0, 0.01, 0.0, 0.0, 0.0, 0.0, 0.0, 0.0, 0.0, 0.01, 0.01, 0.06, 0.0, 0.07, 0.0], "other_optical_frequencies_cm-1": [30, 51, 66, 89, 93, 109, 122, 147, 167, 192, 260, 312, 481, 498, 513, 538, 823, 853, 2007, 2062], "highest_polar_longitudinal_frequency_cm-1": 2107}, "structure": {"cell": {"a": 7.886, "b": 11.153, "c": 6.583}, "sites": [["Rb", "2a", 0, 0, 0.1547], ["Bi", "2b", 0, 0.5, 0.5347], ["C", "4c", 0.0427, 0.3657, 0.9444], ["C", "4c", 0.196, 0.7562, 0.614], ["N", "4c", 0.1263, 0.4001, 0.8056], ["N", "4c", 0.2161, 0.6516, 0.598], ["S", "4c", 0.0744, 0.6796, 0.1275], ["S", "4c", 0.1645, 0.8987, 0.6387]], "relaxed_in": "r²SCAN", "starting_structure": "a measured one from the Crystallography Open Database"}, "ground_state": {"method": "r²SCAN", "program": "dft", "energy_above_hull_meV_per_atom": 250, "magnetic_order": "none"}, "notes_on_the_results": {"notes": ["Of the 9.28 that the ions add to the mean permittivity, 2.05 comes from the vibration at 60 cm⁻¹ (kinetic energy 38% S, 19% Bi, 16% Rb, 14% N and 12% C), 1.17 from that at 76 cm⁻¹ (80% S) and 1.00 from that at 102 cm⁻¹ (64% S, 13% Bi and 13% N). The polar vibrations' mean frequency, weighted by what each adds and taken over inverse squares, is 77 cm⁻¹.", "The lowest optical vibration's kinetic energy is 49% Bi, 26% Rb and 13% S, and the highest one's 62% C and 38% N.", "The remaining notes are on the crystal's structure and ground state.", "The crystal's relaxation moved far from the starting structure."]}, "run_times": {"this_property": ["r²SCAN DFPT Γ-point phonons, permittivity and Born charges with their ground state (28 atoms, 18 k-points, further k-points of its own for the field's response): 96 s on 16 vCPUs (Intel Xeon).", "r²SCAN DFPT Γ-point phonons with their ground state (28 atoms, 72 k-points): 5.7 min on 16 vCPUs (Intel Xeon).", "Together these used 1.9 vCPU-hours."]}}